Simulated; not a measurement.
{"formula": "La2Mg15Zn2", "space_group": "R-3m", "property": "plasma frequency and Fermi velocity", "method": {"name": "r²SCAN", "program": "The DFT code and BoltzTraP2 26.3.1", "known_error": "In our tests on 28 metals, its plasma frequencies missed the measured ones by 13% in the median and were mostly too high, most of all in the magnets Fe and FeSn, at 1.7 and 2.6 times the measured."}, "notes": ["BoltzTraP2 interpolated the bands from 1008 irreducible k-points. The sums over the Fermi surface are at 300 K, without spin–orbit coupling. The plasma frequency is Drude's, unscreened. All electrons are taken to have one mean free path λ, which isn't calculated. Correlations that make electrons heavier are left out."], "structure": {"cell": {"a": 10.168, "c": 15.075}, "sites": [["La", "6c", 0, 0, 0.3257], ["Mg", "9d", 0.5, 0, 0.5], ["Mg", "18f", 0.2942, 0, 0], ["Mg", "18h", 0.1654, 0.8346, 0.4862], ["Zn", "6c", 0, 0, 0.0925]], "relaxed_in": "r²SCAN", "starting_structure": "a calculated one from the Alexandria database"}, "values": {"plasma_frequency_eV": 3.0, "rms_fermi_velocity_1e5_m_per_s": 4.51, "resistivity_times_mean_free_path_1e-16_ohm_m2": 26.8, "lowest_plasma_frequency_eV": 2.92, "highest_plasma_frequency_eV": 3.16, "resistivity_times_mean_free_path_along_best_axis_1e-16_ohm_m2": 23.9, "resistivity_times_mean_free_path_along_worst_axis_1e-16_ohm_m2": 28.5}, "ground_state": {"method": "r²SCAN", "program": "dft", "energy_above_hull_meV_per_atom": 55, "magnetic_order": "none"}, "notes_on_the_results": {"notes": ["The plasma frequency is 2.92 eV in the ab plane and 3.16 along c, with a root mean square of 3.00. On their own k-mesh, these sums have 0.40 states per eV and atom at the Fermi level.", "The resistivity times λ is 28.5 × 10⁻¹⁶ Ω m² in the ab plane and 23.9 along c, with a harmonic mean of 26.8."]}, "run_times": {"this_property": ["r²SCAN single point with band energies, 7 runs (19 atoms, 108 k-points): from 15 s (bands at 26 k-points) to 53 s (bands at 1,008 k-points) on 16 vCPUs, summing to 4.3 min.", "BoltzTraP2, band interpolation and Boltzmann transport, 4 runs (19 atoms): from 2 s (6 bands, 26 irreducible k-points) to 8 s (7 bands, 1,008 irreducible k-points) on 4 vCPUs (AMD EPYC), summing to 18 s.", "Together these used 70 vCPU-minutes."]}}